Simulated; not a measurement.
{"formula": "Bi2Te2O5(TeO3)2", "space_group": "P2_1/c", "property": "point defect", "of": {"defect": "Sn on Bi's site", "site": ["Bi", "4e", 0.143, 0.1183, 0.0778]}, "method": {"name": "HSE06 supercell at one k-point, with the atoms held where r²SCAN left them after a search in PBEsol, and corrected for its size", "program": "VASP 6.6.1, with our DFT code for the band gap and the permittivities, and pydefect 0.10.1 for the correction", "known_error": "Twenty donors' levels were 0.13 eV from measured ones on average, but the eight deeper than 0.1 eV were 0.3 off and the worst 1.2."}, "notes": ["Only the nearest neighbours are listed, so longer bonds may be left out.", "In such a compound of Bi, HSE06's gap may be too wide as well as too narrow, and the levels' depths err with it.", "The remaining notes are on the crystal's structure and ground state.", "Without spin–orbit coupling, the gap in r²SCAN of a compound of Pb, Bi or Po can be far wider than the real one, as it is in PbTe and Bi₂Te₃.", "With spin–orbit coupling a gap in r²SCAN is usually too narrow, so it needn't be nearer the real one than the gap without."], "caution": "The crystal's structure or ground state is in some doubt; see the notes after the results.", "structure": {"cell": {"a": 7.019, "b": 8.015, "c": 19.64, "beta": 105.76}, "sites": [["Bi", "4e", 0.143, 0.1183, 0.0778], ["Bi", "4e", 0.347, 0.6106, 0.915], ["Te", "4e", 0.0351, 0.1643, 0.2542], ["Te", "4e", 0.1827, 0.6431, 0.0722], ["Te", "4e", 0.3395, 0.1197, 0.926], ["Te", "4e", 0.4874, 0.0846, 0.7424], ["O", "4e", 0.0571, 0.6762, 0.9702], ["O", "4e", 0.0637, 0.6466, 0.3444], ["O", "4e", 0.0991, 0.0717, 0.958], ["O", "4e", 0.2062, 0.5226, 0.7666], ["O", "4e", 0.2077, 0.154, 0.7493], ["O", "4e", 0.2439, 0.169, 0.3925], ["O", "4e", 0.321, 0.6544, 0.5836], ["O", "4e", 0.3673, 0.519, 0.0373], ["O", "4e", 0.3856, 0.6033, 0.1885], ["O", "4e", 0.4616, 0.1724, 0.0218], ["O", "4e", 0.4765, 0.224, 0.6649]], "relaxed_in": "r²SCAN", "starting_structure": "a measured one from the Crystallography Open Database"}, "values": {"host_band_gap_eV": 4.07, "stable_charges": [1, -1], "transition_levels": [{"charges": "+1/-1", "above_valence_band_eV": 2.23, "below_conduction_band_eV": 1.84}]}, "ground_state": {"method": "r²SCAN", "program": "our DFT code", "energy_above_hull_meV_per_atom": 0, "magnetic_order": "none"}, "notes_on_the_results": {"notes": ["Charges from +1 to −1 were calculated, in a supercell of 136 atoms whose images lie 10.7 Å apart. There, at one mean-value k-point, away from Γ, VASP relaxed eight defect structures with PBEsol, and then, with r²SCAN, the best at each charge that the defect held. A relaxation stops, often at its first step in the second functional, once it is predicted to gain under 4 meV more in the first or 8 meV in the second, and that gain is counted. One that runs out of steps may have up to 50 meV left. The size correction (after Kumagai and Oba) uses a static permittivity of 25 to 30 by axis. Of two sites it is on the one that is lowest at a charge of −1, by 0.00 eV in PBEsol. Its other charges were started only there, and on another site its levels may differ.", "VASP then ran HSE06 on three of the defect's structures and on the perfect cell, with the atoms held. Those are the states that were stable in r²SCAN or might become so, and the hybrid hasn't tested any other charge. The valence-band top is the perfect cell's highest level, moved by r²SCAN's step from its k-point to the true top, and the gap of 4.1 eV is HSE06's by our DFT code. These values leave out spin–orbit coupling, which narrows the ground state's gap by 0.27 eV.", "As the Fermi level rises through the gap, the defect's charge goes from +1 to −1. (+1/−1) lies 2.23 eV above the valence-band top and 1.84 eV below the conduction-band bottom. It takes more than one electron at once (negative U), and there the charge 0 lies 0.35 eV higher.", "Counting from the valence-band top, the study from r²SCAN's energies, in the same gap, has (+1/−1) at 2.21 eV.", "At a charge of −1, it has 4 O at 2.19 to 2.43 Å, where Bi had 5 O at 2.20 to 2.51 Å (of which 1 O is now 2.73 Å away). At a charge of +1, it has 7 O at 2.05 to 2.46 Å, where Bi had 5 O at 2.20 to 2.51 Å.", "The remaining notes are on the crystal's structure and ground state.", "The ground state's band edges weren't searched for again with spin–orbit coupling, so its gap with that may be too wide."]}, "run_times": {"this_property": ["Our DFT code, r²SCAN single point (68 atoms, 12 k-points): 15 s on 16 vCPUs (AMD EPYC).", "Our DFT code, HSE06 single point with band energies (68 atoms, 4 k-points, bands at 3 k-points): 6.6 min on 32 vCPUs (AMD EPYC).", "Our DFT code, r²SCAN single point with band energies (68 atoms, 24 k-points, bands at 4 k-points): 29 s on 16 vCPUs (AMD EPYC).", "Our DFT code, r²SCAN DFPT Γ-point phonons, permittivity and Born charges with their ground state (68 atoms, 12 k-points, further k-points of its own for the field's response): 11 min on 16 vCPUs (AMD EPYC).", "Our DFT code, r²SCAN DFPT Γ-point phonons with their ground state (68 atoms, 40 k-points): 42 min on 16 vCPUs (AMD EPYC).", "pydefect, finite-size charge corrections, 9 runs: 2 to 4 s each on 4 vCPUs, summing to 24 s.", "Its runs, timed or not, include those on the perfect crystal, and the semilocal search for the defect's structures."]}}